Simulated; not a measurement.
{"formula": "SrMg3Ga", "space_group": "P2_1/m", "property": "Bader charges", "method": {"name": "r²SCAN, with Bader's analysis of the density", "program": "our DFT code", "known_error": "In our tests on over 100 crystals, our DFT code's and VASP's mean charges of an element differed by 0.01 e in the median, and by about 0.3 e at most, in perchlorates, where our DFT code's match a calculation with all the electrons."}, "notes": ["Sites are numbered by element in the order of the structure's list, and are given only where an element's atoms differ by 0.05 e or more.", "A Bader charge is not an oxidation state: in a salt it's usually smaller, and in an alloy it also counts how the atoms share the space.", "Our own script averages the atoms' charges, and gives any maximum of the density on a bond between two like atoms of a non-metal or metalloid to those atoms.", "Electrons between the atoms, as in an electride, count as an atom's unless the density has a maximum there."], "structure": {"cell": {"a": 7.611, "b": 4.515, "c": 7.995, "beta": 106.48}, "sites": [["Sr", "2e", 0.1949, 0.25, 0.1777], ["Mg", "2e", 0.0952, 0.25, 0.6421], ["Mg", "2e", 0.6517, 0.25, 0.4741], ["Mg", "2e", 0.6507, 0.25, 0.1035], ["Ga", "2e", 0.4774, 0.25, 0.7429]], "relaxed_in": "r²SCAN", "starting_structure": "a calculated one from the Alexandria database"}, "values": {"mean_charges_e": {"Sr": 1.22, "Mg": 0.71, "Ga": -3.35}, "charges_of_unlike_sites_e": {"Mg1": 0.09, "Mg2": 1.13, "Mg3": 0.91}, "mean_basin_volumes_Å3": {"Sr": 24.0, "Mg": 18.6, "Ga": 51.8}}, "ground_state": {"method": "r²SCAN", "program": "our DFT code", "energy_above_hull_meV_per_atom": 26, "magnetic_order": "none"}, "run_times": {"this_property": ["Our DFT code, r²SCAN single point with Bader charges (10 atoms, 336 k-points): 12 s on 16 vCPUs (AMD EPYC)."]}}